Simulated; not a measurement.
{"formula": "FeCo6Rh", "space_group": "Amm2", "property": "orbital make-up of the electronic states", "method": {"name": "r²SCAN, with Löwdin's projections of the states", "program": "our DFT code", "known_error": "In our tests on 61 crystals, our DFT code and VASP agreed within 0.05 eV on a centre and 1 point on a share nine times in ten, but another choice of orbitals often changes a share by 10 to 60% of itself, and typically moves a centre by 0.1 eV, or by 0.3 for an early metal's d and 0.7 for a metal's p."}, "notes": ["Our DFT code projects the states on free atoms' orbitals, made orthogonal by Löwdin's method, and our own script averages over energy, so counts and shares are approximate.", "A shell's centre is the mean energy of the middle 80% of its filled states, over all its element's atoms, and its marks are the means around their 10% and 90% points. Its count includes its share of the bonds, so a formally empty shell has one too.", "Energies are from the Fermi level, and states are counted down to −12 eV. A shell may have gaps between its marks, so its centre is a mean and needn't be a level. Weight in a distant band can pull a mark far out, and the centre too.", "Densities of states are of both spins, and are converged to about 5%, except beside narrow peaks and in dips. Those at the Fermi level are averaged over about 0.1 eV, so beside a steep edge they take in its tail.", "The rest of the states lies in shells that aren't named, such as most elements' outer s, or in no orbital, as between the atoms. Most metals' empty p shells aren't projected on, so their neighbours' counts and shares take in part of that weight.", "The remaining notes are on the crystal's structure and ground state.", "r²SCAN puts the magnetic metals Cr, Fe and Co too low in energy beside many of their compounds, so one that has been made can seem unstable, most of all where that element is among its competing phases.", "r²SCAN can give a metal moments that are too large, or that the real one lacks, and can choose the wrong order."], "caution": "The crystal's structure or ground state is in some doubt; see the notes after the results.", "values": {"filled_shells": {"Fe 3d": {"electrons_per_atom": 6.6, "centre_eV": -3.14, "lower_mark_eV": -5.2, "upper_mark_eV": -1.0}, "Co 3d": {"electrons_per_atom": 7.7, "centre_eV": -2.84, "lower_mark_eV": -5.0, "upper_mark_eV": -0.9}, "Rh 4d": {"electrons_per_atom": 8.4, "centre_eV": -3.22, "lower_mark_eV": -5.5, "upper_mark_eV": -1.0}}, "states_at_the_fermi_level_per_eV_per_atom": 0.6, "mean_states_per_eV_per_atom_in_ranges_from_the_fermi_level": {"−1.5 to 0 eV": 1.12, "−0.3 to 0 eV": 0.62, "0 to 0.3 eV": 0.69, "0 to 1.5 eV": 1.02}, "shares_at_the_fermi_level_percent": {"Co 3d": 65, "Rh 4d": 9, "Fe 3d": 9, "the rest": 17}, "states_at_the_fermi_level_per_eV_per_atom_of_its_element": {"Fe 3d": 0.43, "Co 3d": 0.52, "Rh 4d": 0.45}}, "structure": {"cell": {"a": 3.554, "b": 7.213, "c": 7.171}, "sites": [["Fe", "2a", 0, 0, 0], ["Co", "2a", 0, 0, 0.4875], ["Co", "2b", 0.5, 0, 0.2465], ["Co", "4d", 0, 0.2442, 0.2443], ["Co", "4e", 0.5, 0.2457, 0.4943], ["Rh", "2b", 0.5, 0, 0.7435]], "relaxed_in": "r²SCAN", "starting_structure": "a calculated one from the Alexandria database"}, "ground_state": {"method": "r²SCAN", "program": "our DFT code", "energy_above_hull_meV_per_atom": 54, "magnetic_order": "ferromagnetic"}, "notes_on_the_results": {"notes": ["Within 1.5 eV of the Fermi level the density of states, per eV and atom and averaged over about 0.1 eV, is highest (1.63) at −1.20 eV. Within 1.5 eV of the Fermi level it is lowest (0.60) at −0.10 eV.", "The remaining notes are on the crystal's structure and ground state.", "The ground state leaves out spin–orbit coupling, which is strong on Rh, and can change or remove the moments, and with them the order and any gap."]}, "run_times": {"this_property": ["Our DFT code, r²SCAN single point with density of states (8 atoms, 490 k-points, 3,211-point k-mesh for the density of states, spin-polarised): 1.9 min on 16 vCPUs (AMD EPYC)."]}}